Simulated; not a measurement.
{"formula": "ErB2C2", "space_group": "P4/mbm", "property": "orbital make-up of the electronic states", "method": {"name": "r²SCAN, with Löwdin's projections of the states", "program": "our DFT code", "known_error": "In our tests on 61 crystals, our DFT code and VASP agreed within 0.05 eV on a centre and 1 point on a share nine times in ten, but another choice of orbitals often changes a share by 10 to 60% of itself, and typically moves a centre by 0.1 eV, or by 0.3 for an early metal's d and 0.7 for a metal's p."}, "notes": ["Our DFT code projects the states on free atoms' orbitals, made orthogonal by Löwdin's method, and our own script averages over energy, so counts and shares are approximate.", "A shell's centre is the mean energy of the middle 80% of its filled states, over all its element's atoms, and its marks are the means around their 10% and 90% points. Its count includes its share of the bonds, so a formally empty shell has one too.", "Energies are from the Fermi level, and states are counted down to −17 eV. A shell may have gaps between its marks, so its centre is a mean and needn't be a level. Weight in a distant band can pull a mark far out, and the centre too.", "Densities of states are of both spins, and are converged to about 5%, except beside narrow peaks and in dips. Those at the Fermi level are averaged over about 0.1 eV, so beside a steep edge they take in its tail.", "The rest of the states lies in shells that aren't named, such as most elements' outer s, or in no orbital, as between the atoms. Most metals' empty p shells aren't projected on, so their neighbours' counts and shares take in part of that weight.", "The d shell of Er is wide enough to take in part of the neighbours' states, so its weight in the filled states and at the Fermi level can be too high.", "The remaining notes are on the crystal's structure and ground state.", "Er is calculated as trivalent, with its 4f electrons held in the core, so their moment and levels are left out. Its PAW file is pslibrary's, regenerated with an added f projector that was set by agreement with VASP."], "structure": {"cell": {"a": 5.317, "c": 3.503}, "sites": [["Er", "2a", 0, 0, 0], ["B", "4h", 0.136, 0.636, 0.5], ["C", "4h", 0.3375, 0.8375, 0.5]], "relaxed_in": "r²SCAN", "starting_structure": "a measured one from the Crystallography Open Database"}, "values": {"filled_shells": {"Er 5d": {"electrons_per_atom": 1.8, "centre_eV": null, "lower_mark_eV": null, "upper_mark_eV": -0.5}, "B 2p": {"electrons_per_atom": 2.3, "centre_eV": null, "lower_mark_eV": null, "upper_mark_eV": -2.6}, "C 2p": {"electrons_per_atom": 3.4, "centre_eV": -5.71, "lower_mark_eV": -10.4, "upper_mark_eV": -2.7}}, "states_at_the_fermi_level_per_eV_per_atom": 0.17, "mean_states_per_eV_per_atom_in_ranges_from_the_fermi_level": {"−1.5 to 0 eV": 0.097, "−0.3 to 0 eV": 0.14, "0 to 0.3 eV": 0.17, "0 to 1.5 eV": 0.15}, "shares_at_the_fermi_level_percent": {"Er 5d": 56, "B 2p": 22, "C 2p": 15, "the rest": 6}, "states_at_the_fermi_level_per_eV_per_atom_of_its_element": {"Er 5d": 0.47, "B 2p": 0.092, "C 2p": 0.063}}, "ground_state": {"method": "r²SCAN", "program": "our DFT code", "energy_above_hull_meV_per_atom": 0, "magnetic_order_without_4f_moments": "none"}, "notes_on_the_results": {"notes": ["Part of Er 5d lies far down, among the s bands, which pull its lower mark down to −13.5 eV, and can pull its centre too, which comes out at −4.98 eV, so neither is given as a value.", "Part of B 2p lies far down, among the s bands, which pull its lower mark down to −14.4 eV, and can pull its centre too, which comes out at −7.41 eV, so neither is given as a value.", "Within 1.5 eV of the Fermi level the density of states, per eV and atom and averaged over about 0.1 eV, is highest (0.19) at +0.75 eV. Within 1.5 eV of the Fermi level it is lowest (0.055) at −1.40 eV."]}, "run_times": {"this_property": ["Our DFT code, r²SCAN single point with density of states (10 atoms, 490 k-points, 3,211-point k-mesh for the density of states): 8 s on 16 vCPUs (AMD EPYC)."]}}